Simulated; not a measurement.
{"formula": "Ta4NbMo", "space_group": "C2/m", "property": "electric field gradients and quadrupole couplings", "method": {"name": "r²SCAN", "program": "dft", "known_error": "In our tests on 74 crystals, 83 quadrupole couplings of various elements lay typically 10% from the measured ones, and within 25% four times in five, though small ones can be far off."}, "notes": ["Spin–orbit coupling is left out, which can move the gradients at and beside Ta. In our tests it moved some heavy elements' by next to nothing, and Bi's in Bi₂Se₃ by over half."], "caution": "Some of these results are doubtful; see the notes after them.", "structure": {"cell": {"a": 10.4, "b": 3.252, "c": 6.565, "beta": 108.42}, "sites": [["Ta", "4i", 0.3367, 0, 0.1739], ["Ta", "4i", 0.34, 0, 0.6639], ["Nb", "2a", 0, 0, 0], ["Mo", "2c", 0, 0, 0.5]], "relaxed_in": "r²SCAN", "starting_structure": "a calculated one from the Alexandria database"}, "values": {"sites": null}, "ground_state": {"method": "r²SCAN", "program": "dft", "energy_above_hull_meV_per_atom": 13, "magnetic_order": "none"}, "notes_on_the_results": {"notes": ["The gradients are for atoms at rest. Vzz is the tensor's principal value of largest size, in 10²¹ V/m², and η its asymmetry. C_Q is the size of eQVzz/h, for ⁹³Nb, which has spin 9/2 and Q = −320 mb (Stone, IAEA, INDC(NDS)-0833, 2021). A site's number counts its element's sites in the structure's order. None is given as a value, since a gradient at Nb didn't settle.", "The gradient at Nb didn't settle, since its Vzz of about −0.36 changes by 0.12 on a coarser mesh of k-points.", "Vzz at other sites: Ta1 −4.10, Ta2 +3.72, Mo +1.68.", "At another element's site that isn't called unsure, a coarser mesh of k-points may change the gradient by up to a quarter, or by 0.04 × 10²¹ V/m² where it is small."]}, "run_times": {"this_property": ["r²SCAN single point with electric field gradients, 2 runs (6 atoms): 12 s (1,800 k-points) and 24 s (3,888 k-points) on 16 vCPUs (AMD EPYC)."]}}